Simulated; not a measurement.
{"formula": "CsAgCoCl4", "space_group": "P2_1/m", "property": "Bader charges", "method": {"name": "r²SCAN+U+rVV10 (U = 2.3 eV on Co), with Bader's analysis of the density", "program": "our DFT code", "known_error": "In our tests on over 100 crystals, our DFT code's and VASP's mean charges of an element differed by 0.01 e in the median, and by about 0.3 e at most, in perchlorates, where our DFT code's match a calculation with all the electrons."}, "notes": ["Sites are numbered by element in the order of the structure's list, and are given only where an element's atoms differ by 0.05 e or more.", "A Bader charge is not an oxidation state: in a salt it's usually smaller, and in an alloy it also counts how the atoms share the space.", "Our own script averages the atoms' charges, and gives any maximum of the density on a bond between two like atoms of a non-metal or metalloid to those atoms.", "The remaining notes are on the crystal's structure and ground state.", "In our tests on five chlorides and bromides, the gap in r²SCAN with a U was up to 1.5 eV too narrow.", "r²SCAN+U+rVV10 can choose the wrong magnetic order, or give one to a crystal that really has none."], "structure": {"cell": {"a": 5.992, "b": 7.109, "c": 9.255, "beta": 106.09}, "sites": [["Cs", "2e", 0.2335, 0.25, 0.4076], ["Ag", "2e", 0.6325, 0.25, 0.9831], ["Co", "2e", 0.1389, 0.25, 0.8069], ["Cl", "2e", 0.0727, 0.25, 0.0345], ["Cl", "2e", 0.8139, 0.25, 0.6121], ["Cl", "4f", 0.3665, -0.0012, 0.784]], "relaxed_in": "r²SCAN+U+rVV10 (U = 2.3 eV on Co)", "starting_structure": "a calculated one from the Alexandria database"}, "values": {"mean_charges_e": {"Cs": 0.88, "Ag": 0.61, "Co": 1.19, "Cl": -0.67}, "charges_of_unlike_sites_e": {"Cl1": -0.65, "Cl2": -0.73, "Cl3": -0.65}, "mean_basin_volumes_Å3": {"Cs": 37.2, "Ag": 20.2, "Co": 12.1, "Cl": 29.9}}, "ground_state": {"method": "r²SCAN+U+rVV10", "program": "our DFT code", "energy_above_hull_meV_per_atom": 42, "magnetic_order": "antiferromagnetic"}, "run_times": {"this_property": ["Our DFT code, r²SCAN+U+rVV10 single point with Bader charges (28 atoms, 60 k-points, spin-polarised): 2.9 min on 16 vCPUs (Intel Xeon)."]}}